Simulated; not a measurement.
{"formula": "NaScSn2F8", "space_group": "P-1", "property": "orbital make-up of the electronic states", "method": {"name": "r²SCAN+rVV10, with Löwdin's projections of the states", "program": "our DFT code", "known_error": "In our tests on 61 crystals, our DFT code and VASP agreed within 0.05 eV on a centre and 1 point on a share nine times in ten, but another choice of orbitals often changes a share by 10 to 60% of itself, and typically moves a centre by 0.1 eV, or by 0.3 for an early metal's d and 0.7 for a metal's p."}, "notes": ["Our DFT code projects the states on free atoms' orbitals, made orthogonal by Löwdin's method, and our own script averages over energy, so counts and shares are approximate.", "A shell's centre is the mean energy of the middle 80% of its filled states, over all its element's atoms, and its marks are the means around their 10% and 90% points. Its count includes its share of the bonds, so a formally empty shell has one too.", "What a shell has below the lowest energy that is counted, as in the 2s bands of N, O and F, is left out, so its count can be short.", "Energies are from the valence-band top, and states are counted down to −12 eV, or −17 for Sn 5s. A shell may have gaps between its marks, so its centre is a mean and needn't be a level. Weight in a distant band can pull a mark far out, and the centre too.", "The shares of the highest filled and the lowest empty state are means over any states that are degenerate with them. Those within 0.3 eV can differ, since a flatter band nearby can outweigh that state.", "The rest of the states lies in shells that aren't named, such as most elements' outer s, or in no orbital, as between the atoms. Most metals' empty p shells aren't projected on, so their neighbours' counts and shares take in part of that weight.", "The d shell of Sc is wide enough to take in part of the neighbours' states, so its weight in the filled states can be too high.", "These states are calculated without spin–orbit coupling, which would split Sn 5p.", "The remaining notes are on the crystal's structure and ground state.", "The gap of a halide in r²SCAN+rVV10 is typically 25 to 35% too narrow, by our tests."], "caution": "The crystal's structure or ground state is in some doubt; see the notes after the results.", "values": {"filled_shells": {"Sc 3d": {"electrons_per_atom": 1.0, "centre_eV": -4.32, "lower_mark_eV": -5.5, "upper_mark_eV": -2.8}, "Sn 5s": {"electrons_per_atom": 1.7, "centre_eV": -2.97, "lower_mark_eV": -7.2, "upper_mark_eV": -0.1}, "Sn 5p": {"electrons_per_atom": 0.9, "centre_eV": -3.29, "lower_mark_eV": -5.2, "upper_mark_eV": -0.2}, "F 2p": {"electrons_per_atom": 5.6, "centre_eV": -3.73, "lower_mark_eV": -5.4, "upper_mark_eV": -2.8}}, "shares_within_0.3_eV_of_the_valence_band_top_percent": {"Sn 5s": 46, "F 2p": 33, "Sn 5p": 17, "Sc 3d": 1, "the rest": 3}, "shares_within_0.3_eV_of_the_conduction_band_bottom_percent": {"Sn 5p": 58, "Sc 3d": 8, "F 2p": 7, "Sn 5s": 3, "the rest": 24}, "shares_of_the_highest_filled_state_percent": {"Sn 5s": 46, "F 2p": 36, "Sn 5p": 16, "the rest": 2}, "shares_of_the_lowest_empty_state_percent": {"Sn 5p": 56, "Sc 3d": 7, "F 2p": 6, "Sn 5s": 3, "the rest": 27}}, "structure": {"cell": {"a": 5.396, "b": 5.428, "c": 7.763, "alpha": 68.37, "beta": 65.52, "gamma": 77.71}, "sites": [["Na", "1a", 0, 0, 0], ["Sc", "1b", 0, 0, 0.5], ["Sn", "2i", 0.4185, 0.4718, 0.8008], ["F", "2i", 0.3477, 0.2038, 0.358], ["F", "2i", 0.0729, -0.1342, 0.7517], ["F", "2i", 0.2337, 0.6826, 0.4292], ["F", "2i", 0.3033, 0.6691, 0.0451]], "relaxed_in": "r²SCAN+rVV10", "starting_structure": "a calculated one from the Alexandria database"}, "ground_state": {"method": "r²SCAN+rVV10", "program": "our DFT code", "energy_above_hull_meV_per_atom": 50, "magnetic_order": "none"}, "notes_on_the_results": {"notes": ["The remaining notes are on the crystal's structure and ground state.", "The crystal's relaxation moved far from the starting structure.", "The crystal's strongest bonds, judged by their lengths, formed layers before its relaxation, and now form a three-dimensional network."]}, "run_times": {"this_property": ["Our DFT code, r²SCAN+rVV10 single point with density of states (12 atoms, 100 k-points, 1,089-point k-mesh for the density of states): 72 s on 16 vCPUs (Intel Xeon)."]}}